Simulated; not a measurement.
{"material": "amorphous SiO₂/largely crystalline HfO₂ with an oxide layer of 75% La and 25% Zr", "family": "dipole layers between amorphous silica and largely crystalline hafnia", "design": {"dopant": "La", "codopant": "Zr", "share": 25}, "added_cations_1e14_per_cm2": {"La": 5.44, "Zr": 1.81}, "method": "Learned potentials made this structure. NEP89 quenched the two films, and PET-MAD relaxed them, and then, with every mass set to 25 u, melted the middle of the stack at 5000 K, held it at 3200 K for 4.5 ps, cooled it to 1400 K in 9 ps and then to 100 K, and relaxed it. r²SCAN at 500 eV (PAW, Γ point, dipole correction) then relaxed it for up to 12 steps, towards 0.12 eV/Å. Atoms tagged 0 stayed where the potentials put them, and those tagged 2 moved as one body. The undoped stacks' and crystalline oxides' values were calculated beforehand in the DFT code, with the same PAW files. A threshold shift is the vacuum step of a blank, which is the same stack with a layer of HfO₂, less this stack's.", "check_against_measurements": "This method missed its check: for six elements, differences between mean shifts were 0.32 V off, where 0.25 was allowed and predicting no change gives 0.44. That supports a large change's direction, and not its size. The other quantities are unchecked. No measured shift was compared for Zr.", "limits": "There is no silicon channel, gate metal or fixed charge, and the layer was put at the interface by hand. The potentials have no explicit long-range electrostatics. PET-MAD's energies favour large dipoles more than r²SCAN's do, so it probably exaggerates differences between layers. The slab's free faces can set its gap. The melt's height is fixed by an assumed volume for each oxide, which the added thickness mostly repeats.", "note": "This is one small glass. Its step scatters from glass to glass by 0.6 to 1.2 V, depending on the layer, so only the mean of many is a prediction. A state's shares are as the DFT code divides it among the atoms, and another division would give other shares.", "zero_of_the_shifts": "The blank only adds HfO₂ to HfO₂, which should shift nothing, yet its vacuum step lies 0.26 ± 0.05 V from that of the stack with no layer, for an unknown cause. So the zero of these shifts is unsure by about that much, and those from the blank were mostly more negative than the measured ones.", "threshold_shift_of_all_cells_V": {"mean": -0.582, "standard_error": 0.071, "cells": 128, "mean_from_the_stack_with_no_layer": -0.317}, "r2SCAN": {"vacuum_step_hafnia_less_silica_eV": 0.03, "slab_gap_eV": 3.421, "highest_filled_state_shares": {"O": 0.95, "Si": 0.0, "Hf": 0.04, "La": 0.0, "Zr": 0.0}, "lowest_empty_state_shares": {"O": 0.44, "Si": 0.03, "Hf": 0.13, "La": 0.23, "Zr": 0.17}, "threshold_shift_V": -1.622, "largest_force_left_eV_per_angstrom": 0.382, "dopants": {"La": {"effective_coordination_number": 5.4, "oxygen_bond_angstrom": 2.425, "share_of_its_oxygens_on_Si": 0.5, "share_of_its_oxygens_on_Hf": 0.58}, "Zr": {"effective_coordination_number": 4.87, "oxygen_bond_angstrom": 2.063, "share_of_its_oxygens_on_Si": 0.0, "share_of_its_oxygens_on_Hf": 1.0}}, "Si_O_Si_bridges": 41, "oxygens_on_one_Si": 14, "O_O_bonds": 0}, "structure_from_the_learned_potentials": {"cell_angstrom": [10.5, 10.5, 29.0], "elements": "O O O Si O Si O Si O O O Si Si O Si O Si O O Si O O O Si Si O O O Si Si O Si O Si O Si O Si O Si O O Si O Si O O O O Si O O O O O O O O O O Si O Si O Si O O O O O Si O O O O O Hf O Hf Hf Hf Hf O O O O Hf O O Hf O O Hf O O Hf O O Hf O O O Hf O O O O Hf O Hf Hf O O O Hf O Hf O Hf O Hf O O Hf O O O O O O O O O O Hf Hf O Hf O Hf O O Hf O O O O La O La O O O O La Zr O La La O O La Zr O O", "tags": "000101100101110000010110110111000110101010011011010010101100001101010001111121112211212122222212221121112121221222111212111222212112112122122112111111111111111111111", "positions_angstrom": [[5.747, 2.725, 7.447], [1.735, 3.892, 5.478], [0.318, 4.396, 7.625], [6.398, 2.886, 8.931], [6.294, 5.914, 7.307], [6.179, 3.754, 15.174], [9.867, 5.225, 12.59], [0.259, 4.372, 5.998], [9.318, 0.576, 5.217], [9.108, 8.1, 12.002], [5.131, 6.697, 5.211], [9.521, 9.252, 11.004], [0.6, 4.984, 9.127], [1.717, 4.182, 9.967], [8.843, 1.992, 5.877], [10.344, 5.91, 5.594], [7.461, 5.685, 8.409], [9.013, 8.357, 5.857], [1.593, 8.544, 7.581], [6.106, 5.083, 10.836], [6.5, 4.325, 5.256], [5.639, 9.284, 9.677], [9.964, 0.093, 11.961], [5.953, 2.95, 5.858], [1.446, 8.108, 9.144], [4.901, 5.599, 11.749], [3.918, 0.04, 8.444], [9.692, 4.864, 10.003], [0.763, 5.742, 13.36], [4.258, 8.98, 8.813], [9.634, 3.344, 5.387], [9.035, 6.769, 6.059], [1.346, 0.962, 8.249], [10.374, 1.584, 11.317], [6.086, 8.247, 13.104], [6.416, 5.857, 5.678], [0.332, 8.916, 10.033], [2.049, 9.017, 6.098], [6.708, 1.376, 9.524], [10.226, 0.905, 8.28], [6.762, 6.211, 9.801], [4.352, 7.884, 7.55], [3.193, 3.701, 6.206], [1.056, 6.549, 9.109], [9.124, 4.342, 11.425], [0.735, 9.336, 5.241], [2.994, 8.407, 9.746], [7.528, 4.708, 11.671], [9.304, 1.963, 7.446], [6.2, 9.861, 13.298], [8.743, 6.346, 7.631], [9.842, 10.011, 7.553], [0.168, 6.735, 14.491], [4.4, 3.028, 5.293], [8.245, 9.712, 10.055], [3.531, 5.275, 6.687], [5.515, 3.689, 10.1], [1.312, 1.935, 11.915], [7.236, 1.981, 5.542], [2.794, 10.474, 6.206], [9.833, 9.723, 5.953], [7.792, 6.409, 5.103], [6.77, 10.373, 10.253], [6.613, 0.067, 11.873], [3.943, 6.858, 6.314], [9.955, 1.319, 9.79], [7.516, 4.09, 8.726], [1.904, 6.354, 12.376], [2.828, 7.73, 5.5], [3.059, 2.506, 7.329], [2.815, 0.906, 7.558], [2.527, 1.742, 14.937], [9.305, 8.412, 20.291], [6.573, 8.88, 17.49], [6.253, 5.24, 14.529], [5.282, 2.552, 14.528], [0.471, 5.569, 23.466], [3.423, 0.236, 19.393], [8.11, 9.869, 16.438], [0.467, 8.65, 19.17], [2.222, 8.234, 22.362], [7.47, 5.57, 23.466], [8.973, 2.985, 20.255], [1.117, 7.871, 17.28], [7.472, 6.822, 21.883], [5.511, 8.202, 20.097], [9.22, 8.233, 22.365], [3.169, 2.597, 17.769], [7.469, 4.098, 22.079], [5.717, 2.982, 22.368], [0.47, 9.349, 22.079], [9.219, 4.422, 23.894], [7.472, 0.318, 23.472], [7.468, 1.572, 21.891], [9.769, 9.486, 15.482], [0.47, 0.317, 23.473], [5.725, 9.671, 23.894], [2.22, 4.42, 23.896], [4.243, 0.925, 15.074], [3.844, 7.159, 15.327], [7.473, 9.351, 22.075], [2.309, 9.321, 14.621], [7.71, 4.784, 19.91], [0.633, 0.018, 18.802], [5.715, 1.614, 23.845], [7.967, 7.335, 15.644], [2.218, 6.862, 23.834], [0.622, 4.435, 19.774], [5.72, 6.865, 23.836], [3.969, 5.57, 23.464], [5.038, 9.919, 18.641], [3.967, 4.097, 22.076], [9.218, 9.669, 23.897], [9.222, 1.612, 23.845], [9.058, 3.104, 16.869], [6.039, 3.107, 20.205], [3.672, 6.797, 19.714], [2.218, 1.61, 23.847], [9.837, 7.087, 16.327], [5.718, 4.424, 23.89], [2.846, 8.499, 16.366], [4.003, 7.944, 18.03], [7.507, 3.611, 18.256], [2.218, 2.98, 22.371], [0.47, 6.822, 21.881], [3.97, 6.822, 21.881], [2.223, 9.668, 23.892], [9.83, 5.121, 16.684], [9.223, 6.863, 23.838], [4.756, 5.274, 18.929], [10.45, 2.321, 15.639], [0.47, 1.57, 21.889], [2.077, 3.033, 20.314], [2.157, 8.175, 20.178], [9.218, 2.982, 22.37], [4.965, 3.313, 18.383], [3.967, 1.571, 21.889], [5.723, 8.234, 22.362], [7.207, 6.384, 18.748], [3.972, 0.317, 23.472], [3.975, 9.35, 22.078], [8.43, 1.113, 17.497], [7.544, 8.26, 19.355], [0.47, 4.097, 22.079], [6.949, 10.249, 19.619], [4.608, 10.271, 13.495], [6.959, 10.26, 14.691], [2.802, 3.925, 11.818], [7.681, 3.241, 15.46], [7.876, 6.735, 13.396], [5.715, 1.404, 18.197], [0.446, 3.143, 18.205], [2.024, 5.664, 19.24], [9.483, 5.536, 19.84], [3.712, 7.765, 13.083], [7.462, 1.662, 19.495], [9.101, 8.453, 17.835], [0.597, 0.449, 14.308], [5.858, 6.534, 16.754], [9.32, 2.774, 11.738], [5.341, 4.091, 16.573], [1.728, 3.696, 16.138], [1.976, 1.496, 19.081], [1.544, 4.404, 13.869], [4.089, 10.164, 16.661]]}, "structure_after_r2SCAN": {"cell_angstrom": [10.5, 10.5, 29.0], "elements": "O O O Si O Si O Si O O O Si Si O Si O Si O O Si O O O Si Si O O O Si Si O Si O Si O Si O Si O Si O O Si O Si O O O O Si O O O O O O O O O O Si O Si O Si O O O O O Si O O O O O Hf O Hf Hf Hf Hf O O O O Hf O O Hf O O Hf O O Hf O O Hf O O O Hf O O O O Hf O Hf Hf O O O Hf O Hf O Hf O Hf O O Hf O O O O O O O O O O Hf Hf O Hf O Hf O O Hf O O O O La O La O O O O La Zr O La La O O La Zr O O", "tags": "000101100101110000010110110111000110101010011011010010101100001101010001111121112211212122222212221121112121221222111212111222212112112122122112111111111111111111111", "positions_angstrom": [[5.747, 2.725, 7.447], [1.735, 3.892, 5.478], [0.318, 4.396, 7.625], [6.429, 2.86, 8.908], [6.294, 5.914, 7.307], [6.204, 3.618, 14.7], [9.831, 5.206, 12.574], [0.259, 4.372, 5.998], [9.318, 0.576, 5.217], [9.184, 8.01, 11.847], [5.131, 6.697, 5.211], [9.544, 9.222, 10.923], [0.669, 4.931, 9.135], [1.821, 4.089, 9.856], [8.843, 1.992, 5.877], [10.344, 5.91, 5.594], [7.461, 5.685, 8.409], [9.013, 8.357, 5.857], [1.593, 8.544, 7.581], [6.127, 5.002, 10.779], [6.5, 4.325, 5.256], [5.676, 9.265, 9.596], [9.952, 0.045, 11.883], [5.953, 2.95, 5.858], [1.471, 8.07, 9.132], [4.934, 5.556, 11.668], [3.918, 0.04, 8.444], [9.769, 4.776, 10.004], [0.826, 5.631, 13.186], [4.272, 8.98, 8.796], [9.634, 3.344, 5.387], [9.035, 6.769, 6.059], [1.346, 0.962, 8.249], [10.386, 1.535, 11.277], [5.985, 8.309, 12.847], [6.416, 5.857, 5.678], [0.381, 8.93, 9.977], [2.049, 9.017, 6.098], [6.762, 1.346, 9.423], [10.226, 0.905, 8.28], [6.777, 6.197, 9.803], [4.352, 7.884, 7.55], [3.193, 3.701, 6.206], [1.089, 6.513, 9.094], [9.163, 4.274, 11.417], [0.735, 9.336, 5.241], [3.022, 8.383, 9.742], [7.546, 4.581, 11.567], [9.304, 1.963, 7.446], [6.066, 9.906, 13.148], [8.743, 6.346, 7.631], [9.842, 10.011, 7.553], [0.458, 6.562, 14.447], [4.4, 3.028, 5.293], [8.262, 9.686, 9.989], [3.531, 5.275, 6.687], [5.507, 3.625, 10.054], [1.368, 1.798, 11.786], [7.236, 1.981, 5.542], [2.794, 10.474, 6.206], [9.833, 9.723, 5.953], [7.792, 6.409, 5.103], [6.796, 10.362, 10.177], [6.555, 0.128, 11.756], [3.943, 6.858, 6.314], [9.914, 1.336, 9.762], [7.516, 4.09, 8.726], [1.877, 6.225, 12.11], [2.828, 7.73, 5.5], [3.059, 2.506, 7.329], [2.815, 0.906, 7.558], [2.689, 1.671, 14.752], [9.187, 8.071, 19.868], [6.497, 8.59, 17.051], [6.326, 5.156, 14.226], [5.332, 2.529, 13.872], [0.37, 5.18, 23.015], [3.38, -0.015, 18.951], [8.114, 9.699, 16.109], [0.376, 8.444, 18.829], [2.121, 7.844, 21.91], [7.369, 5.181, 23.015], [8.853, 2.657, 19.809], [1.034, 7.653, 16.995], [7.37, 6.433, 21.432], [5.419, 7.838, 19.666], [9.119, 7.844, 21.913], [3.146, 2.392, 17.396], [7.368, 3.709, 21.628], [5.616, 2.593, 21.917], [0.368, 8.959, 21.628], [9.118, 4.033, 23.442], [7.371, -0.072, 23.021], [7.367, 1.182, 21.44], [9.749, 9.489, 15.137], [0.369, -0.072, 23.022], [5.624, 9.281, 23.443], [2.119, 4.031, 23.445], [4.466, 1.037, 15.086], [3.794, 6.905, 14.914], [7.372, 8.962, 21.624], [2.156, 8.935, 14.138], [7.628, 4.554, 19.508], [0.579, -0.208, 18.403], [5.614, 1.225, 23.394], [8.017, 7.232, 15.26], [2.118, 6.473, 23.383], [0.604, 4.192, 19.396], [5.619, 6.476, 23.385], [3.868, 5.18, 23.013], [4.901, 9.652, 18.07], [3.866, 3.707, 21.625], [9.117, 9.28, 23.446], [9.121, 1.223, 23.394], [9.021, 2.898, 16.498], [5.881, 2.671, 19.731], [3.615, 6.532, 19.26], [2.117, 1.221, 23.396], [9.793, 6.846, 16.075], [5.617, 4.035, 23.439], [2.706, 8.197, 15.907], [3.915, 7.68, 17.579], [7.343, 3.365, 17.851], [2.117, 2.59, 21.92], [0.369, 6.432, 21.43], [3.87, 6.433, 21.43], [2.122, 9.278, 23.441], [9.736, 4.899, 16.404], [9.122, 6.474, 23.387], [4.744, 5.025, 18.451], [10.468, 2.211, 15.306], [0.369, 1.18, 21.438], [2.012, 2.752, 19.892], [2.075, 7.84, 19.75], [9.117, 2.593, 21.919], [4.966, 3.084, 17.916], [3.866, 1.182, 21.438], [5.622, 7.844, 21.911], [7.204, 6.151, 18.324], [3.871, -0.072, 23.021], [3.874, 8.96, 21.627], [8.417, 0.936, 17.179], [7.414, 8.038, 18.944], [0.369, 3.708, 21.628], [6.738, 10.03, 19.122], [4.527, 10.348, 13.456], [6.877, 10.253, 14.514], [2.937, 3.747, 11.734], [7.669, 3.051, 15.072], [7.73, 6.751, 13.068], [5.568, 1.11, 17.325], [0.389, 2.912, 17.845], [2.0, 5.337, 18.693], [9.405, 5.2, 19.434], [3.6, 7.729, 12.715], [7.405, 1.406, 19.04], [9.046, 8.3, 17.478], [0.757, 0.347, 14.084], [5.781, 6.323, 16.353], [9.386, 2.725, 11.771], [5.246, 3.801, 16.061], [1.713, 3.612, 15.908], [1.933, 1.244, 18.651], [1.598, 4.256, 13.613], [3.858, 9.867, 16.211]]}, "run_times": ["melt and quench of 2 cells with the learned potential PET-MAD, 64 runs (165 atoms): 2,070 to 5,464 s each on 4 vCPUs (AMD EPYC, Intel Xeon).", "r²SCAN relaxation, 128 runs (165 atoms): 116 to 907 s each on 16 vCPUs (AMD EPYC, Intel Xeon).", "HSE06 single point, 4 runs (165 atoms): 551 to 879 s each on 16 vCPUs (AMD EPYC, Intel Xeon)."]}